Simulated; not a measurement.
{"formula": "CdIn2Se4", "space_group": "I-42m", "property": "piezoelectric response", "method": {"name": "r²SCAN+rVV10, from the Berry phases and stresses of strained cells, the Born charges and the vibrations at Γ, at 0 K, with the response to a field in r²SCAN", "program": "dft", "known_error": "In our tests of r²SCAN on three crystals like wurtzite, d₃₃ was 2 to 20% from the measured one, and a soft crystal's coefficients, or those whose electrons' and atoms' parts largely cancel, can be much further off."}, "notes": ["The coefficients are the independent ones of one domain, in Voigt's notation, with x along a and y in the plane of a and b. e is for a held strain, and d for a free crystal. Both change sign in the inverted crystal.", "The remaining notes are on the crystal's structure and ground state.", "The gap in r²SCAN+rVV10 is typically 20 to 30% too narrow, by our tests."], "values": {"largest_longitudinal_e_C_per_m2": 0.29, "largest_longitudinal_d_pC_per_N": 5.9, "largest_shear_d_pC_per_N": 11.0, "size_of_hydrostatic_d_pC_per_N": 0.0, "largest_longitudinal_g_mV_m_per_N": 62.5, "largest_thickness_coupling_k2_percent": 1.3, "largest_shear_thickness_coupling_k2_percent": 2.7, "largest_clamped_film_e31f_C_per_m2": 0.27, "largest_harvesting_figure_GPa": 0.81, "e_C_per_m2": {"e14": -0.24, "e36": -0.27}, "d_pC_per_N": {"d14": -11.0, "d36": -8.5}, "elastic_constants_GPa": {"C11": 50.4, "C12": 36.9, "C13": 26.1, "C33": 44.0, "C44": 21.5, "C66": 31.8}}, "structure": {"cell": {"a": 5.789, "c": 11.852}, "sites": [["Cd", "2a", 0, 0, 0], ["In", "4d", 0, 0.5, 0.25], ["Se", "8i", 0.2226, 0.2226, 0.3845]], "relaxed_in": "r²SCAN+rVV10", "starting_structure": "a calculated one from the Materials Project"}, "ground_state": {"method": "r²SCAN+rVV10", "program": "dft", "energy_above_hull_meV_per_atom": 0, "magnetic_order": "none"}, "notes_on_the_results": {"notes": ["The longitudinal e is largest in size along (x, y, z) = (0.58, 0.58, 0.58), at −0.29 C/m². Of that, +0.61 comes from the electrons with the atoms held, and −0.90 from the atoms' shifts.", "A plate's most nearly longitudinal thickness vibration has a coupling k² of up to 1.3%, with the plate's normal along (x, y, z) = (0.54, 0.54, 0.64). Along it, the static permittivity with the cell held is 10.3, and the stiffness against stretching is 67 GPa. A shear thickness vibration's k² is up to 2.7%, with the normal along the lattice's [110]. Its motion is along (x, y, z) = (0.00, 0.00, 1.00), with an e of 0.24 C/m² in size and a stiffness at zero field of 21.5 GPa. The static permittivity along that normal is 10.4.", "In a film that its substrate holds in the plane, the transverse coefficient e₃₁,f, which is the charge on its faces for a stretch in the plane, is up to 0.27 C/m² in size, with the film's normal along c. With that normal, e₃₁,f is −0.27 C/m² for a stretch along (x, y, z) = (0.71, 0.71, 0.00), against +0.27 for one across that. Of the −0.27, +0.47 comes from the electrons with the atoms held, and −0.74 from the atoms' shifts, to which the vibration at 215 cm⁻¹ (61% In and 38% Se, by kinetic energy) gives −0.39. The harvesting figure e₃₁,f²/ε is up to 0.81 GPa, with the normal along c, where the film's relative permittivity is 10.1.", "In size, the largest longitudinal d is 5.9 pC/N, along (x, y, z) = (0.58, 0.58, 0.58). The largest voltage coefficient g of a plate with electrodes on its faces, which is d over the free crystal's permittivity, both along its normal, is 62.5 mV m/N, along (x, y, z) = (0.58, 0.58, 0.58). The largest shear coefficient of any cut is 11.0 pC/N in size, with the field along a, and the shear in the plane normal to the field. The crystal isn't polar, so an equal pressure on all sides gives no polarisation."]}, "run_times": {"this_property": ["r²SCAN+rVV10 finite-difference Γ-point phonons with their ground state (7 atoms, 147 k-points): 88 s on 4 vCPUs (AMD EPYC 9R45).", "r²SCAN DFPT permittivity and Born charges with their ground state (7 atoms, 147 k-points, further k-points of its own for the field's response): 3.1 min on 4 vCPUs (Intel Xeon Platinum 8259CL).", "r²SCAN+rVV10 single point with Berry-phase polarisation, 5 runs (7 atoms, 6×6×6 k-mesh): 51 to 83 s each on 4 vCPUs, summing to 5.2 min.", "Together these used 39 vCPU-minutes."]}}